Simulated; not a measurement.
{"formula": "Na2ReCl6", "space_group": "R-3", "property": "one free layer's structure and bands, and the energy to peel it off the crystal", "method": {"name": "r²SCAN+rVV10, with HSE06 for the gap that is marked so", "program": "dft", "known_error": "Layers with moments or a Hubbard U are all but untested against measurement, and in our tests of r²SCAN+rVV10 on others its exfoliation energies lay within the wide scatter of measurements for three crystals and 35% under the one measurement for a fourth, the gaps of 11 monolayers were on average a fifth narrower than tunnelling spectra give on a substrate (which itself narrows them), and the ionisation energies of three dichalcogenides were within 0.15 eV of the usual values on a substrate, so that with the narrow gaps their affinities came out 0.4 to 0.6 eV too large, while wide-gap BN's ionisation energy was 1.5 eV too small. Those tests were all without HSE06."}, "notes": ["The gap is called direct or indirect in the zone of the layer's magnetic cell.", "X lies along the layer's a, and Y along its b.", "The layer's other figures leave out spin–orbit coupling.", "The free layer keeps the order of spins that it has within the crystal, and no other was tried.", "The shortest contact between the crystal's layers is Cl–Cl.", "The layer was relaxed with about 14 Å of vacuum between its images, keeping its symmetry, and wasn't tested for distortions or unstable vibrations. Its cell is converged to about 0.3% by its stress, with any steps made between relaxations in fixed cells.", "The space group and the ground state are the bulk crystal's, as are the sizes of the errors in the later notes, though their warnings about the method hold for the layer too.", "The remaining notes are on the crystal's structure and ground state.", "Without a U, the gap in r²SCAN+rVV10 of a compound with moments on an open d shell can be several times too narrow.", "With spin–orbit coupling a gap in r²SCAN+rVV10 is usually too narrow, so it needn't be nearer the real one than the gap without.", "The magnetic orders were compared without spin–orbit coupling, which is strong on Re, and can change which is lowest.", "r²SCAN+rVV10 can choose the wrong magnetic order, or give one to a crystal that really has none."], "caution": "Some of these results are doubtful; see the notes after them.", "structure": {"free_layer": {"layer_group_in_its_standard_setting": "p-31m", "cell": {"a": 6.693, "b": 11.591, "gamma": 90.0}, "columns": ["element", "x", "y", "height_Å", "moment_within_its_sphere_μB"], "atoms": [["Na", 0.0, 0.3334, 0.0, 0.0], ["Na", 0.0, 0.6666, 0.0, 0.0], ["Na", 0.5, 0.1666, 0.0, 0.0], ["Na", 0.5, 0.8334, 0.0, 0.0], ["Re", 0.0, 0.0, 0.0, -1.85], ["Re", 0.5, 0.5, 0.0, 1.85], ["Cl", 0.2119, 0.5, -1.38, 0.05], ["Cl", 0.7119, 0.0, -1.38, -0.05], ["Cl", 0.1441, 0.1441, -1.379, -0.05], ["Cl", 0.1441, 0.8559, -1.379, -0.05], ["Cl", 0.6441, 0.3559, -1.379, 0.05], ["Cl", 0.6441, 0.6441, -1.379, 0.05], ["Cl", 0.3559, 0.3559, 1.379, 0.05], ["Cl", 0.3559, 0.6441, 1.379, 0.05], ["Cl", 0.8559, 0.1441, 1.379, -0.05], ["Cl", 0.8559, 0.8559, 1.379, -0.05], ["Cl", 0.2881, 0.0, 1.38, -0.05], ["Cl", 0.7881, 0.5, 1.38, 0.05]], "relaxed_in": "r²SCAN+rVV10"}, "bulk_crystal": {"cell": {"a": 6.692, "c": 16.717}, "sites": [["Na", "6c", 0, 0, 0.3121], ["Re", "3a", 0, 0, 0], ["Cl", "18f", -0.0361, 0.2695, 0.9183]], "relaxed_in": "r²SCAN+rVV10", "starting_structure": "a calculated one, made by putting other elements into a structure from the Materials Project or the Crystallography Open Database and relaxing it with the learned potential PET-OMat"}}, "values": {"exfoliation_energy_meV_per_Å2": 11.1, "exfoliation_energy_meV_per_atom": 48, "layer_band_gap_eV": 2.12, "layer_gap_is_direct": null, "layer_least_direct_gap_eV": 2.12, "layer_least_direct_gap_at": "S", "layer_band_gap_hse06_eV": 3.22, "layer_band_gap_with_spin_orbit_eV": 1.88, "layer_ionisation_energy_eV": 7.0, "layer_electron_affinity_eV": 4.88, "layer_magnetic_order": "antiferromagnetic", "layer_thickness_between_outermost_nuclei_Å": 2.76, "layer_strain_when_freed_percent": 0.0, "layer_spacing_in_the_crystal_Å": 5.57, "shortest_contact_between_layers_Å": 3.61}, "ground_state": {"method": "r²SCAN+rVV10", "program": "dft", "energy_above_hull_meV_per_atom": 12, "magnetic_order": "antiferromagnetic"}, "notes_on_the_results": {"notes": ["The layer's gap comes out indirect, with its valence top at X and its conduction bottom at S, but by under 0.1 eV, too little for the method to settle.", "In HSE06, by the DFT code, at the same positions and without spin–orbit coupling, the layer's gap is 3.22 eV. The crystal's gap in HSE06 is 3.01 eV.", "In the DFT code's r²SCAN+rVV10, the layer's gap is 1.88 eV with spin–orbit coupling and 2.12 eV without. The run with the coupling was started with the spins along the layer's normal.", "The cell given is the layer's magnetic one, with 2 times the area of its chemical cell.", "The remaining notes are on the crystal's structure and ground state.", "The crystal lies 12 meV per atom above another structure of this formula, one from Alexandria in space group P2_1/c."]}, "run_times": {"this_property": ["r²SCAN+rVV10 single point, 12 runs (18 atoms, spin-polarised): from 6 s (40 k-points) to 19 s (8 k-points, cell with vacuum) on 16 vCPUs, summing to 2.6 min.", "r²SCAN+rVV10 relaxation in a fixed cell, 4 runs (18 atoms, 8 k-points, spin-polarised, cell with vacuum): from 9 s to 23 s (both of those: 4 steps) on 16 vCPUs, summing to 71 s.", "r²SCAN+rVV10 single point with band energies, 5 runs (18 atoms, spin-polarised, cell with vacuum): from 23 s (6 k-points, bands at 9 k-points) to 1.9 min (8 k-points, bands at 44 k-points) on 16 vCPUs (Intel Xeon), summing to 4.6 min.", "HSE06 single point with band energies (18 atoms, 4 k-points, bands at 5 k-points, spin-polarised, cell with vacuum): 1.9 min on 32 vCPUs (Intel Xeon).", "HSE06 single point with band energies (18 atoms, 18 k-points, bands at 7 k-points, spin-polarised): 1.7 min on 16 vCPUs (Intel Xeon).", "r²SCAN+rVV10+SOC single point with band energies, 2 runs (18 atoms, 6 k-points, cell with vacuum): 57 s (bands at 9 k-points) and 57 s (with a search for the band edges over many further k-points) on 16 vCPUs (Intel Xeon).", "Together these used 4.2 vCPU-hours."]}}